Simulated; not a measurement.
{"formula": "SrPdAsO6", "space_group": "P312", "property": "plasma frequency and Fermi velocity", "method": {"name": "r²SCAN", "program": "The DFT code and BoltzTraP2 26.3.1", "known_error": "In our tests on 28 metals, its plasma frequencies missed the measured ones by 13% in the median and were mostly too high, most of all in the magnets Fe and FeSn, at 1.7 and 2.6 times the measured."}, "notes": ["BoltzTraP2 interpolated the bands from 549 irreducible k-points. The sums over the Fermi surface are at 300 K, without spin–orbit coupling. The plasma frequency is Drude's, unscreened. All electrons are taken to have one mean free path λ, which isn't calculated. Correlations that make electrons heavier are left out.", "These are the figures of the magnetic order that is given, and can change much with that order.", "The remaining notes are on the crystal's structure and ground state.", "Without a U, r²SCAN can turn an insulating oxide or halide with moments into a metal.", "r²SCAN can give a metal moments that are too large, or that the real one lacks, and can choose the wrong order."], "caution": "The crystal's structure or ground state is in some doubt; see the notes after the results.", "structure": {"cell": {"a": 5.03, "c": 5.432}, "sites": [["Sr", "1a", 0, 0, 0], ["Pd", "1d", "1/3", "2/3", 0.5], ["As", "1f", "2/3", "1/3", 0.5], ["O", "6l", 0.3853, 0.0206, 0.6939]], "relaxed_in": "r²SCAN", "starting_structure": "a calculated one from the Alexandria database"}, "values": {"plasma_frequency_eV": 0.62, "rms_fermi_velocity_1e5_m_per_s": 0.82, "resistivity_times_mean_free_path_1e-16_ohm_m2": 113, "lowest_plasma_frequency_eV": 0.5, "highest_plasma_frequency_eV": 0.67, "resistivity_times_mean_free_path_along_best_axis_1e-16_ohm_m2": 101, "resistivity_times_mean_free_path_along_worst_axis_1e-16_ohm_m2": 149, "spin_polarisation_of_current_percent": -100}, "ground_state": {"method": "r²SCAN", "program": "dft", "energy_above_hull_meV_per_atom": 96, "magnetic_order": "ferromagnetic", "kind_of_order_is_decided_in_this_method": false}, "notes_on_the_results": {"notes": ["The plasma frequency is 0.67 eV in the ab plane and 0.50 along c, with a root mean square of 0.62.", "The resistivity times λ is 101 × 10⁻¹⁶ Ω m² in the ab plane and 149 along c, with a harmonic mean of 113.", "The mean plasma frequency is 0.02 eV for the majority spin and 0.62 eV for the minority spin, which add in squares. In these sums the two spins have 0.00 and 0.29 states per eV and atom. With one relaxation time, the current's spin polarisation is 100%, in favour of the minority spin.", "The remaining notes are on the crystal's structure and ground state.", "The magnetic order is undecided, since the lowest states are too close to rank with confidence.", "The Pd ions lie on a symmetry axis and, by a rough count from the net moment, may have their d level partly filled. Uniform strains that split it led to no clearly lower state, but no run started from a Jahn–Teller distortion that alternates from ion to ion. So r²SCAN could have missed a gap that needs such a distortion, or an order of the orbitals or charges."]}, "run_times": {"this_property": ["r²SCAN single point with band energies, 5 runs (9 atoms, 10×10×10 k-mesh, spin-polarised): from 19 s (bands at 88 k-points) to 34 s (bands at 320 k-points) on 16 vCPUs (AMD EPYC), summing to 2.3 min.", "BoltzTraP2, band interpolation and Boltzmann transport, 3 runs (9 atoms, 5 bands): from 3 s (88 irreducible k-points) to 5 s (549 irreducible k-points) on 4 vCPUs (AMD EPYC), summing to 13 s.", "Together these used 37 vCPU-minutes."]}}